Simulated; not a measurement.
{"formula": "Sc5Si3", "space_group": "P6_3/mcm", "property": "relaxed structure and ground state", "method": {"name": "r²SCAN+D4", "program": "dft", "in_general": "The crystal is relaxed with density functional theory in a plane-wave PAW code, using r²SCAN+D4, with spin. That is r²SCAN, a meta-GGA functional, with the D4 correction for dispersion forces. DFT starts from a learned potential's guess (PET-MAD or PET-OMat) where that lies near the starting structure, and from the starting structure too where the guess goes far. A few collinear magnetic orders are tried wherever a moment survives, and the relaxation keeps the starting symmetry unless such an order lowers it. All this is at 0 K, for perfectly ordered crystals, without zero-point energy, spin–orbit coupling or a Hubbard U. D4 adds an attraction between pairs of atoms, whose strength goes by their elements, their numbers of neighbours and their estimated charges, and a term for triples. For many elements the pairs' strength can change abruptly with the number of neighbours, which put steps of up to 40 meV per atom in the energies of their measured crystals as we scaled the cells. Such steps turned up with Be, Na, Mg, K, Ca, Cr, Mn, Fe, Co, Ni, Rb, Sr, Tc, Ru, Pd, In, Sn, Cs, Ba, Eu, Re, Os, Tl and Pb, though seldom with some of them. Smaller ones, of up to about 7 meV per atom, also turned up with some of the other elements, most often Mo and W."}, "structure": {"cell": {"a": 7.867, "c": 5.808}, "sites": [["Sc", "4d", "1/3", "2/3", 0], ["Sc", "6g", 0.2417, 0, 0.25], ["Si", "6g", 0.6055, 0, 0.25]], "relaxed_in": "r²SCAN+D4", "starting_structure": "a calculated one from the Materials Project", "before_relaxation": {"space_group": "P6_3/mcm", "cell": {"a": 7.895, "c": 5.845}, "sites": [["Sc", "4d", "1/3", "2/3", 0], ["Sc", "6g", 0.2415, 0, 0.25], ["Si", "6g", 0.6053, 0, 0.25]]}}, "values": {"volume_Å3_per_atom": 19.45, "density_g_per_cm3": 3.3, "formation_energy_eV_per_atom": -0.826, "band_gap_eV": 0.0, "magnetic_order": "none"}, "notes_on_the_results": {"notes": ["Relaxed Sc₅Si₃: space group P6_3/mcm, 16 atoms in the primitive cell, 19.45 Å³ per atom, 3.30 g/cm³", "Neighbours: Sc1 has 6 Si at 2.82 Å and 8 Sc (2 at 2.90 and 6 at 3.38 Å). Sc2 has 5 Si (2 at 2.71, 1 at 2.86 and 2 at 3.14 Å) and 10 Sc (2 at 3.29, 4 at 3.38 and 4 at 3.47 Å). Si has 9 Sc at 2.71 to 3.14 Å. The shortest Si–Si distance is 3.34 Å.", "Formation energy: −0.826 eV per atom, from hcp Sc (space group P6_3/mmc, ferromagnetic in r²SCAN+D4, unlike the real metal; the moments lower it by about 40 meV per atom) and Si (space group Fd-3m).", "Magnetism: no moments. No lower state came from starting with parallel or opposed spins.", "Band gap (r²SCAN+D4): none, so it is a metal. The density of states at the Fermi level, averaged over about 0.1 eV, is 0.59 per eV per atom."]}, "run_times": {"this_calculation": ["r²SCAN+D4 single point, 7 runs (16 atoms): from 8 s (150 k-points, light settings) to 21 s (150 k-points, spin-polarised, light settings) on 4 vCPUs, summing to 1.7 min.", "r²SCAN+D4 single point, 6 runs: from 13 s (16 atoms, 441 k-points) to 43 s (16 atoms, 150 k-points, spin-polarised, light settings) on 16 vCPUs, summing to 3.0 min.", "r²SCAN+D4 relaxation (16 atoms, 175 k-points, 5 steps): 7 s on 16 vCPUs (AMD EPYC).", "r²SCAN+D4 single point with band energies (16 atoms, 175 k-points, bands at 96 k-points): 9 s on 16 vCPUs (AMD EPYC).", "Together these used 59 vCPU-minutes."]}}